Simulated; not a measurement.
{"formula": "BiCu2AlS4", "space_group": "I-42m", "property": "refractive index and optical absorption", "method": {"name": "r²SCAN with spin–orbit coupling, by independent particles, with the shift that would give HSE06's gap without the coupling, and without excitons, local fields or phonons", "program": "dft", "known_error": "In our tests it missed 15 measured gaps of compounds of Tl, Pb or Bi by 0.4 eV on average, mostly too low, and eight refractive indices were 4% too high."}, "notes": ["Each transition is smeared by 0.1 eV, which limits how well an onset is placed.", "The remaining notes are on the crystal's structure and ground state.", "The ground state's two gaps alone don't show whether spin–orbit coupling has inverted the bands.", "r²SCAN puts Cu's and Ag's filled d levels too high, so such a compound's gap is typically 0.6 to 1.1 eV too narrow, and can close.", "With spin–orbit coupling a gap in r²SCAN is usually too narrow, unless the bands are inverted, so it needn't be nearer the real one than the gap without."], "caution": "Some of these results are doubtful; see the notes after them.", "structure": {"cell": {"a": 5.666, "c": 10.477}, "sites": [["Bi", "2a", 0, 0, 0], ["Cu", "4d", 0, 0.5, 0.25], ["Al", "2b", 0, 0, 0.5], ["S", "8i", 0.2152, 0.2152, 0.3604]], "relaxed_in": "r²SCAN", "starting_structure": "a calculated one from the Alexandria database"}, "values": {"refractive_index_at_long_wavelengths": 2.99, "electronic_permittivity": 8.92, "refractive_index_at_589_nm": 2.83, "refractive_index_at_589_nm_by_polarisation": {"across c": 2.75, "along c": 3.09}, "birefringence_at_long_wavelengths": 0.298, "birefringence_at_589_nm": 0.341, "abbe_number": null, "onset_of_direct_absorption_at_1_per_μm_eV": 1.32, "onset_above_band_gap_eV": 0.49, "onset_of_direct_absorption_at_10_per_μm_eV": 1.76, "direct_absorption_at_589_nm_per_μm": 20, "efficiency_of_an_ideal_solar_cell_0.5_μm_thick_by_direct_absorption_percent": 17.3}, "ground_state": {"method": "r²SCAN", "program": "dft", "energy_above_hull_meV_per_atom": 71, "magnetic_order": "none"}, "notes_on_the_results": {"notes": ["Every transition is moved up by 0.69 eV, which without the coupling would make the least direct gap 1.59 eV, as in HSE06. The coupling narrows r²SCAN's least direct gap by 0.27 eV, to 0.62 eV, which the shift makes 1.32 eV. It narrows r²SCAN's band gap by 0.36 eV, and the same change turns the 1.19 eV in HSE06 into 0.83 eV.", "The polarisations' onsets lie close together: their spread, from where one reaches 1 per μm to where all do, is 0.08 eV.", "Up to 8 eV, the mean ε₂, smoothed, has peaks of 6.7 at 2.0 eV, 6.8 at 3.8 eV, 8.4 at 5.3 eV and 8.0 at 6.9 eV.", "Light of 589 nm lies above the direct gap, so the index there is the real part of a complex one, which we haven't tested and which can change fast with the wavelength. The mean index doesn't rise from 656 nm to 486, where it is 3.57 and 2.97, so it has no Abbe number.", "Sunlight (AM1.5G) offers 52.9 mA/cm² above the band gap of 0.83 eV, of which a film 500 nm thick on a mirror, with no reflection at its front, absorbs 35.3 by direct transitions. With only the radiative loss of a perfect absorber with that gap, a film's efficiency would be 17.3%. With so indirect a gap a real film also absorbs with a phonon's help, as silicon does, and could be far more efficient. That is as uncertain as the absorption near the edge.", "Without the coupling, by the same functional and shift, absorption would reach 1 per μm at 1.78 eV, which is 0.59 eV above its band gap of 1.19 eV; the spread between polarisations would be 0.43 eV; at 589 nm the absorption would be 3.4 per μm and the index 3.20; a film's efficiency would be 16.7%.", "The shift exceeds the unshifted direct gap with the coupling, so the strength of the absorption near the edge is uncertain.", "HSE06's own gap with the coupling is 0.71 eV, where this spectrum takes 0.83."]}, "run_times": {"this_property": ["HSE06 single point with band energies (8 atoms, 5×5×5 k-mesh, bands at 7 k-points): 48 s on 16 vCPUs (AMD EPYC).", "HSE06 single point (8 atoms, 5×5×5 k-mesh): 23 s on 16 vCPUs (AMD EPYC).", "r²SCAN+SOC single point with band energies (8 atoms, 5×5×5 k-mesh, with a search for the band edges over many further k-points): 11 s on 16 vCPUs (AMD EPYC).", "r²SCAN+SOC ground state and band symmetries (8 atoms, 6×6×6 k-mesh): 29 s on 16 vCPUs (AMD EPYC).", "r²SCAN+SOC single point with independent-particle optics (8 atoms, 6×6×6 k-mesh, 24×24×24 k-mesh for the optics, 66 empty bands): 17 min on 32 vCPUs (AMD EPYC).", "r²SCAN single point with independent-particle optics (8 atoms, 6×6×6 k-mesh, 24×24×24 k-mesh for the optics, 33 empty bands): 4.2 min on 16 vCPUs (AMD EPYC).", "r²SCAN single point with independent-particle optics (8 atoms, 200 k-points, 33 empty bands): 2.5 min on 4 vCPUs (AMD EPYC).", "Together these used 11 vCPU-hours."]}}